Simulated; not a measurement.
{"formula": "SrCu2SiSe4", "space_group": "I222", "property": "Seebeck coefficient against doping and temperature", "of": {"carriers": "electrons"}, "method": {"name": "Boltzmann equation at a constant relaxation time, on HSE06's bands with spin–orbit coupling, as our own script fitted them to its levels and r²SCAN's", "program": "The DFT code and BoltzTraP2 26.3.1", "known_error": "In our tests on 16 doped crystals with gaps under 1 eV in r²SCAN, it missed 66 measured coefficients by 20 μV/K in the median, and nine in ten by under 70."}, "notes": ["BoltzTraP2 interpolated the bands from 112 k-points that symmetry leaves distinct, and misses further points near the edges by about 1 meV.", "Each mass is that of one parabolic band with as many electrons and the same conductivity or Seebeck coefficient.", "The values without an axis are for grains of all orientations side by side.", "While one sign of carrier conducts, the coefficient depends on how the relaxation time changes with energy, and not on its length. The second set of values has scattering in proportion to the density of states, which in doped crystals missed measurements by more, nearly always falling short, and sometimes had the wrong sign.", "Doping only moves the Fermi level in the static crystal's bands, which is crude at 10²¹ per cm³. Phonon drag and polarons are left out, and whether the crystal can be so doped or so heated isn't calculated.", "The remaining notes are on the crystal's structure and ground state.", "r²SCAN puts Cu's and Ag's filled d levels too high, so such a compound's gap is typically 0.6 to 1.1 eV too narrow, and can close."], "caution": "Some of these results are doubtful; see the notes after them.", "values": {"net_doping_per_cm3": [1e+18, 1e+19, 1e+20, 1e+21], "seebeck_coefficient_microvolt_per_K": {"300 K": [-368, -181, -53, null], "600 K": [-458, -264, -101, null], "900 K": [-516, -320, -146, null]}, "seebeck_coefficient_with_scattering_by_density_of_states_microvolt_per_K": {"300 K": [-319, -139, -29, null], "600 K": [-407, -215, -60, null], "900 K": [-457, -262, -87, null]}, "seebeck_coefficient_by_axis_microvolt_per_K": {"a": {"300 K": [-368, -181, -53, null], "600 K": [-458, -264, -101, null], "900 K": [-519, -323, -153, null]}, "b": {"300 K": [-369, -182, -54, null], "600 K": [-460, -266, -102, null], "900 K": [-516, -320, -144, null]}, "c": {"300 K": [-367, -180, -53, null], "600 K": [-457, -263, -99, null], "900 K": [-513, -317, -141, null]}}, "conductivity_over_relaxation_time_1e18_per_ohm_m_s": {"300 K": [0.074, 0.73, 6.7, null], "600 K": [0.07, 0.7, 6.4, null], "900 K": [0.066, 0.66, 6.1, null]}, "conductivity_over_relaxation_time_by_axis_1e18_per_ohm_m_s": {"a": {"300 K": [0.076, 0.75, 6.8, null], "600 K": [0.072, 0.72, 6.6, null], "900 K": [0.069, 0.68, 6.3, null]}, "b": {"300 K": [0.057, 0.57, 5.3, null], "600 K": [0.055, 0.55, 5.1, null], "900 K": [0.052, 0.52, 4.8, null]}, "c": {"300 K": [0.088, 0.87, 7.9, null], "600 K": [0.084, 0.83, 7.6, null], "900 K": [0.078, 0.78, 7.1, null]}}, "undoped_seebeck_coefficient_microvolt_per_K": {"600 K": -45, "900 K": -33}, "undoped_seebeck_coefficient_with_scattering_by_density_of_states_microvolt_per_K": {"600 K": -130, "900 K": -97}, "undoped_seebeck_coefficient_by_axis_microvolt_per_K": {"a": {"600 K": -279, "900 K": -192}, "b": {"600 K": 346, "900 K": 245}, "c": {"600 K": -267, "900 K": -196}}, "undoped_conductivity_over_relaxation_time_1e18_per_ohm_m_s": {"600 K": 8.1e-06, "900 K": 0.001}, "undoped_conductivity_over_relaxation_time_by_axis_1e18_per_ohm_m_s": {"a": {"600 K": 7e-06, "900 K": 0.0009}, "b": {"600 K": 8.9e-06, "900 K": 0.0011}, "c": {"600 K": 8.2e-06, "900 K": 0.001}}, "undoped_carriers_of_each_sign_per_cm3": {"600 K": 61000000000000.0, "900 K": 7900000000000000.0}, "fermi_level_above_the_conduction_band_bottom_eV": {"300 K": [-0.04, 0.03, 0.19, null], "600 K": [-0.15, -0.02, 0.18, null], "900 K": [-0.27, -0.08, 0.16, null]}, "conductivity_mass_in_electron_masses": {"300 K": [0.38, 0.39, 0.42, null], "600 K": [0.4, 0.4, 0.44, null], "900 K": [0.42, 0.43, 0.46, null]}, "seebeck_mass_in_electron_masses": {"300 K": [0.38, 0.38, 0.39, null], "600 K": [0.38, 0.38, 0.39, null], "900 K": [0.4, 0.4, 0.42, null]}, "highest_power_factor_over_relaxation_time_1e10_W_per_m_K2_s": {"300 K": 2.5, "600 K": 12, "900 K": 28}, "doping_at_that_power_factor_per_cm3": {"300 K": 2e+19, "600 K": 6e+20, "900 K": 7e+20}, "seebeck_coefficient_at_that_power_factor_microvolt_per_K": {"300 K": -133, "600 K": -66, "900 K": -96}, "with_a_coefficient_of_at_least_100_microvolt_per_K": {"highest_power_factor_over_relaxation_time_1e10_W_per_m_K2_s": {"600 K": 6.9, "900 K": 16}, "doping_at_that_power_factor_per_cm3": {"600 K": 5e+19, "900 K": 3e+20}, "seebeck_coefficient_at_that_power_factor_microvolt_per_K": {"600 K": -137, "900 K": -100}}, "gap_of_these_bands_eV": 1.31}, "structure": {"cell": {"a": 6.501, "b": 7.235, "c": 8.02}, "sites": [["Sr", "2a", 0, 0, 0], ["Cu", "4j", 0, 0.5, 0.1636], ["Si", "2c", 0, 0, 0.5], ["Se", "8k", 0.2045, 0.1816, 0.6646]], "relaxed_in": "r²SCAN", "starting_structure": "a calculated one, made by putting other elements into a structure from the Materials Project or the Crystallography Open Database and relaxing it with the learned potential PET-OMat"}, "ground_state": {"method": "r²SCAN", "program": "dft", "energy_above_hull_meV_per_atom": 45, "magnetic_order": "none"}, "notes_on_the_results": {"notes": ["The bands are r²SCAN's, corrected by a fit to HSE06's own levels at 38 k-points. Near the edges the fit misses a point that is left out of it by about 1 meV, on average.", "The bands have a gap of 1.31 eV, against a gap of 0.65 eV in r²SCAN with spin–orbit coupling.", "Within 0.3 eV of their bottom, the conduction bands have minima at the zone-boundary point k = (0, 0, 1) (one valley). Here k is in the reciprocal axes of the conventional cell. Valleys with a barrier of under 15 meV between them count as one.", "The undoped values hang on the gap, and the coefficient above all on the assumption that electrons and holes have the same relaxation time. At 600 and 900 K they hold only for a perfect crystal, since a real one's defects can outnumber so few carriers. At 600 K the coefficient can be tens of μV/K off, since the sums count no state over 18 kT from the Fermi level. At 300 K the gap is too wide for the sums to give them.", "A null Seebeck coefficient at one doping is where the Fermi level would lie over 0.5 eV beyond the gap, which wasn't calculated.", "The highest power factor is sought among the dopings of 10¹⁷ to 10²¹ per cm³ that give the coefficient the carriers' own sign, and leave the Fermi level within 0.5 eV of the gap. At 600 and 900 K it is still rising at one of those limits. At 600 and 900 K its coefficient is under 100 μV/K in size, so the carriers' own conduction of heat would leave a poor thermoelectric.", "The remaining notes are on the crystal's structure and ground state.", "Another structure of this formula, one from our own calculations in space group Ama2, lies 42 meV per atom below the crystal."]}, "run_times": {"this_property": ["r²SCAN+SOC single point with band energies, 5 runs (8 atoms, 96 k-points): from 7 s (bands at 8 k-points) to 16 s (bands at 55 k-points) on 16 vCPUs (AMD EPYC), summing to 56 s.", "Gaussian-process model of a hybrid's correction to the bands, 3 runs: 1 to 2 s each on 4 vCPUs (AMD EPYC), summing to 4 s.", "HSE06+SOC single point with band energies, 2 runs (8 atoms, 3×3×3 k-mesh, light settings): 75 s (bands at 12 k-points) and 2.0 min (bands at 18 k-points) on 16 vCPUs (AMD EPYC).", "BoltzTraP2, band interpolation and Boltzmann transport (8 atoms, 6 bands, 112 irreducible k-points): 5 s on 4 vCPUs (AMD EPYC).", "BoltzTraP2, band interpolation and search for valleys (8 atoms, 6 bands, 112 irreducible k-points): 3 s on 4 vCPUs (AMD EPYC).", "Together these used 69 vCPU-minutes."]}}